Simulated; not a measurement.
{"material": "amorphous Ti₅₁Nb₃₂Ta₁₇ oxide", "nominal_atomic_percent": {"Nb": 9.86, "O": 69.18, "Ta": 5.24, "Ti": 15.72}, "how_its_cells_were_made": "The learned potential PET-MAD-S 1.6 cooled 6 melts of about 101 atoms (starting temperature 3200 to 3700 K) at 71 to 81 K/ps, with its pressure corrected to DFT's, to 45% of their starting temperature, and then to 300 K in a few ps. VASP, in r²SCAN+rVV10 without spin, then relaxed each glass's atoms and volume at 0 K. Springs kept the hot anions from pairing. So fast a quench leaves more disorder than a real glass has, and the composition may really crystallise or unmix.", "cell": "Number 6 of 6. One cell's values scatter about the glass's.", "atoms_in_the_cell": {"Nb": 10, "O": 72, "Ta": 6, "Ti": 16}, "structure": {"method": "A learned potential's quench, last relaxed in r²SCAN+rVV10 by our DFT code.", "cubic_cell_side_angstrom": 11.107, "positions_angstrom": {"Nb": [[9.19, 9.94, 9.39], [5.58, 9.67, 10.81], [9.46, 2.08, 11.04], [10.65, 5.39, 4.07], [2.46, 4.93, 7.03], [1.25, 2.27, 4.94], [3.27, 6.6, 4.35], [9.87, 6.04, 10.14], [4.58, 3.2, 8.62], [8.18, 4.58, 1.58]], "O": [[9.75, 0.25, 10.6], [2.59, 3.82, 0.95], [6.27, 1.07, 2.94], [10.27, 2.72, 9.38], [4.51, 3.43, 3.2], [4.92, 5.81, 0.4], [2.43, 6.84, 7.59], [9.98, 9.69, 5.19], [2.13, 0.54, 6.02], [3.88, 7.79, 5.67], [7.84, 7.56, 5.4], [4.64, 2.03, 1.23], [9.18, 5.17, 5.8], [4.21, 4.95, 7.94], [2.3, 1.97, 3.41], [2.31, 8.69, 9.11], [6.52, 8.34, 0.84], [1.6, 9.83, 0.64], [3.81, 9.85, 7.5], [10.77, 9.58, 8.6], [4.88, 10.08, 5.03], [2.5, 7.76, 3.05], [4.15, 8.57, 1.14], [10.7, 7.21, 6.85], [3.72, 10.85, 2.59], [10.96, 2.59, 1.08], [8.86, 4.16, 10.99], [8.46, 0.24, 8.19], [1.33, 9.94, 3.54], [9.43, 6.25, 1.05], [6.26, 11.05, 0.6], [11.08, 7.22, 9.49], [0.71, 4.72, 7.5], [0.27, 4.99, 10.75], [4.71, 1.53, 4.87], [7.81, 6.68, 10.12], [8.49, 8.19, 8.06], [8.5, 3.08, 7.29], [11.04, 0.95, 4.79], [2.51, 3.32, 8.62], [0.12, 3.7, 4.8], [1.29, 9.16, 6.51], [5.81, 8.07, 7.06], [3.97, 10.55, 10.28], [8.42, 2.47, 1.76], [5.02, 7.87, 9.36], [7.62, 1.8, 10.7], [5.91, 3.29, 6.77], [1.56, 0.58, 9.18], [5.99, 0.28, 6.74], [0.64, 5.22, 2.56], [3.86, 1.46, 7.74], [4.03, 5.71, 2.62], [10.2, 7.18, 4.15], [7.1, 6.24, 1.94], [9.53, 5.26, 8.47], [8.75, 8.75, 2.46], [2.62, 3.21, 6.01], [5.38, 7.53, 3.68], [1.72, 5.86, 5.12], [6.69, 4.38, 4.67], [9.18, 4.64, 3.17], [6.14, 2.0, 8.82], [6.99, 9.46, 9.54], [7.23, 5.9, 7.46], [9.24, 8.71, 10.85], [4.66, 3.58, 10.37], [4.16, 5.14, 5.37], [0.35, 2.23, 7.04], [7.72, 1.43, 5.45], [7.24, 9.73, 4.47], [6.41, 3.78, 1.33]], "Ta": [[6.44, 0.34, 4.68], [4.4, 4.13, 1.26], [5.3, 7.04, 1.77], [0.64, 10.32, 5.2], [7.3, 1.49, 7.47], [2.62, 9.44, 2.14]], "Ti": [[8.97, 6.84, 6.82], [5.09, 3.63, 5.01], [2.23, 10.22, 10.02], [6.68, 1.82, 1.17], [7.51, 4.48, 6.34], [0.82, 4.11, 1.08], [0.8, 8.05, 7.96], [8.33, 7.77, 1.03], [10.3, 3.56, 7.83], [5.85, 8.44, 5.24], [8.91, 8.58, 4.26], [4.09, 1.55, 2.95], [4.05, 0.11, 6.43], [1.94, 1.73, 7.87], [6.86, 7.5, 8.77], [3.96, 8.06, 7.81]]}}, "density": {"method": "The volume that VASP's r²SCAN+rVV10 gave after the learned potential's quench.", "known_error": "It was 4% from the measured density (root mean square) in 45 oxide glasses and dense films.", "g_per_cm3": 4.77}, "thermal_conductivity": {"method": "Calculated by the harmonic theory of Allen and Feldman, in r²SCAN+rVV10 without spin, by our plane-wave PAW DFT code. That relaxed the cell's atoms again at its volume, to 0.003 eV/Å, and found its force constants by perturbation theory, at 500 eV and Γ. They were interpolated to 4×4×4 wavevectors, with the long-ranged forces of the Born charges. A mode's diffusivity sums its couplings to the others by the heat flux, and we gave that sum's delta function a Gaussian's standard deviation of 1.1 meV, which is four spacings of the lower half of the modes. The modes have Bose–Einstein statistics, and the structure is frozen at every temperature. Anharmonicity, the long free paths of sound waves, any electrons' heat and a film's interfaces are left out.", "known_error": "It usually reads low, and it failed its check on films. For about 55 bulk oxide glasses at room temperature, it gave a median 0.8 of the measured value, and 0.65 to 1.1 for eight in ten. About a quarter of those were measured as diffusivities, which we multiplied by our own heat capacities. For 19 oxide and nitride films the median was 0.8 too, but that range was 0.5 to 1.6, and it predicted the changes between one laboratory's films no better than assuming none. In–Zn and In–Ga–Zn oxides read 0.45 to 0.75, and no oxide of Hf or Zr could be checked. Other temperatures are nearly unchecked, and the cold values can be much lower still, as Si₃N₄'s was at 100 K.", "cautions": ["Some of these results are doubtful; see the notes after them."], "at_300_k_w_per_m_k": 0.862, "along_x_y_and_z_at_300_k_w_per_m_k": [0.794, 0.953, 0.839], "by_temperature_w_per_m_k": {"100 K": 0.43, "150 K": 0.596, "200 K": 0.715, "250 K": 0.8, "300 K": 0.862, "400 K": 0.942, "500 K": 0.988, "600 K": 1.02}, "notes_on_the_results": {"cautions": ["In this cell, some interpolated modes away from Γ are imaginary, and are left out."]}}, "dielectric_response": {"method": "Perturbation theory in r²SCAN+rVV10 by our DFT code, on a shifted 2×2×2 mesh, with the ions' part from the harmonic modes at Γ. One soft mode can dominate that part in a cell.", "known_error": "These weren't themselves checked against measurements. In 356 oxide cells both constants were a median 2% above those of a method in VASP, whose static constant erred by about 25% against measured oxides. That one was 1.6 to 1.8 times too high for five of nine films with much La or Zr, and only 0.4 to 0.6 of the four highest measured constants, those of Nb₂O₅, SrTa₂O₆, LaLuO₃ and a bismuth borate.", "electronic_dielectric_constant": 4.88, "static_dielectric_constant": 26.8, "mean_born_charges_e": {"Nb": 6.38, "O": -2.58, "Ta": 6.26, "Ti": 5.28}}, "run_times": ["r²SCAN+rVV10 relaxation, perturbation theory with a field and Allen–Feldman sums in our DFT code (104 atoms): 710 s on 16 vCPUs (AMD EPYC)."]}